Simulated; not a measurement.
{"formula": "MnPt2Zn6", "space_group": "C2/m", "property": "magnetic ground state among collinear orders", "method": {"name": "r²SCAN", "program": "dft", "known_error": "On metals of V to Ni other than oxides and halides in our tests, it told rightly whether a magnet has a net moment or is an antiferromagnet in 82 of 96, made strong magnets' net moments 14% too large on average, and gave moments to 13 of 22 that have no magnetic order. Its competing phases and elements may have used any of our builds. Put on one zero, their energies agreed within 0.13 meV per atom in nine of ten, but about one magnetic run in fifty ended in another state."}, "notes": ["The moments are spins alone, and a site's is that within a sphere whose radius is about 0.4 of its atom's shortest bond.", "The values with spin–orbit coupling rest on a further run, with no atom moved and the spins started along c. All the others leave it out.", "The polarisation is averaged over about 0.1 eV.", "Moments that are too large can reverse the polarisation's sign, as they do in iron.", "In our tests r²SCAN made most magnetic metals' net moments too large, a few by over half. A weak moment can be several times too large, and even a large one may not be real."], "caution": "Some of these results are doubtful; see the notes after them.", "structure": {"cell": {"a": 11.617, "b": 3.826, "c": 6.083, "beta": 109.09}, "sites": [["Mn", "2a", 0, 0, 0], ["Pt", "4i", 0.4389, 0, 0.6703], ["Zn", "4i", 0.1052, 0, 0.663], ["Zn", "4i", 0.2226, 0, 0.3373], ["Zn", "4i", 0.3324, 0, 0.0018]], "relaxed_in": "r²SCAN", "starting_structure": "a calculated one from the Alexandria database"}, "values": {"magnetic_order": "ferromagnetic", "kind_of_order_is_decided_in_this_method": true, "net_moment_μB_per_formula_unit": 4.3, "magnetisation_T": 0.39, "site_moments_μB": {"Mn": 3.98, "Pt": 0.13}, "spin_polarisation_at_fermi_level_percent": 7, "with_spin_orbit": {"sizes_of_spin_moments_μB": {"Mn": 3.98, "Pt": 0.15}, "net_spin_moment_μB_per_formula_unit": 4.41}, "without_it_on_the_same_k_points": {"sizes_of_spin_moments_μB": {"Mn": 3.99, "Pt": 0.15}, "net_spin_moment_μB_per_formula_unit": 4.45}, "list_of_orders": [{"order": "parallel spins", "energy_meV_per_magnetic_atom": 0}, {"order": "spins opposed in all of the Mn–Mn pairs at 3.83 Å, all at 6.08 Å and half at 6.10 Å", "energy_meV_per_magnetic_atom": 7.1}, {"order": "spins opposed in none of the Mn–Mn pairs at 3.83 Å, half at 6.08 Å and none at 6.10 Å", "energy_meV_per_magnetic_atom": 10.7}, {"order": "spins opposed in none of the Mn–Mn pairs at 3.83 Å, all at 6.08 Å and none at 6.10 Å", "energy_meV_per_magnetic_atom": 16.7}]}, "ground_state": {"method": "r²SCAN", "program": "dft", "energy_above_hull_meV_per_atom": 64}, "notes_on_the_results": {"notes": ["By their coarse meshes of k-points, the list's energies can be several meV off.", "This is the lowest state found from seven collinear starts. The list's distances and energies, per Mn, are from rougher runs with fewer k-points, on the structure relaxed from parallel spins. With the two compared states relaxed and with the full k-points, the best other state lies 5.3 meV per Mn higher. The list leaves out further states, from +29 up."]}}